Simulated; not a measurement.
{"formula": "RbKSnS3", "space_group": "P-1", "property": "Bader charges", "method": {"name": "r²SCAN+rVV10, with Bader's analysis of the density", "program": "our DFT code", "known_error": "In our tests on over 100 crystals, our DFT code's and VASP's mean charges of an element differed by 0.01 e in the median, and by about 0.3 e at most, in perchlorates, where our DFT code's match a calculation with all the electrons."}, "notes": ["Sites are numbered by element in the order of the structure's list, and are given only where an element's atoms differ by 0.05 e or more.", "A Bader charge is not an oxidation state: in a salt it's usually smaller, and in an alloy it also counts how the atoms share the space.", "Our own script averages the atoms' charges, and gives any maximum of the density on a bond between two like atoms of a non-metal or metalloid to those atoms.", "The values leave out spin–orbit coupling.", "The remaining notes are on the crystal's structure and ground state.", "The gap in r²SCAN+rVV10 is typically 20 to 30% too narrow, by our tests."], "values": {"mean_charges_e": {"Rb": 0.83, "K": 0.83, "Sn": 1.55, "S": -1.07}, "charges_of_unlike_sites_e": {"S1": -1.1, "S2": -1.01, "S3": -1.11}, "mean_basin_volumes_Å3": {"Rb": 29.0, "K": 22.0, "Sn": 18.8, "S": 38.0}}, "structure": {"cell": {"a": 6.809, "b": 7.551, "c": 8.278, "alpha": 75.75, "beta": 72.46, "gamma": 66.35}, "sites": [["Rb", "2i", 0.1491, 0.4615, 0.1909], ["K", "2i", 0.416, 0.7942, 0.3706], ["Sn", "2i", 0.1452, 0.9335, 0.8041], ["S", "2i", 0.1375, 0.175, 0.5645], ["S", "2i", 0.2297, 0.0404, 0.0286], ["S", "2i", 0.3449, 0.6056, 0.7701]], "relaxed_in": "r²SCAN+rVV10", "starting_structure": "a calculated one from the Open Quantum Materials Database"}, "ground_state": {"method": "r²SCAN+rVV10", "program": "our DFT code", "energy_above_hull_meV_per_atom": 0, "magnetic_order": "none"}, "run_times": {"this_property": ["Our DFT code, r²SCAN+rVV10 single point with Bader charges (12 atoms, 120 k-points): 26 s on 16 vCPUs (Intel Xeon)."]}}